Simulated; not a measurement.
{"formula": "Fe3Ni12Ge", "space_group": "P4/mmm", "property": "relaxed structure and formation energy", "method": {"name": "r²SCAN", "program": "dft", "known_error": "On magnetic metals in our tests, it missed measured formation enthalpies by 0.08 eV per atom and volumes by 2% on average."}, "notes": ["A learned potential took the relaxation's first steps, and DFT finished it. No distortion of lower symmetry was looked for, except any that an order of spins or orbitals brings, so the crystal may be unstable against one.", "The hull is built from a list of measured and predicted phases of these elements, in the same method. Most of those were relaxed by a learned potential and then loosely by DFT, which in a few left the potential's cell as it was.", "In our tests the cohesive energies of 22 transition metals missed by 0.4 eV per atom on average, and a compound carries its elements' errors in proportion.", "The states at the Fermi level are averaged over about 0.1 eV.", "A label such as Fe1 counts that element's sites, in the structure's order.", "The formation energy is relative to ferromagnetic bcc Fe, ferromagnetic fcc Ni and diamond Ge.", "Our list of phases has no other structure of this formula, so none was compared.", "r²SCAN puts the magnetic metals Cr, Fe and Co too low in energy beside many of their compounds, so one that has been made can seem unstable, most of all where that element is among its competing phases. In our tests, the formation energies of CoSb, Co₂P, Zr₂Co, HfCo₂, FeGe, FeSi and Cr₃Si lay about 0.1 to 0.2 eV per atom above measured ones, but those of Pt's alloys with Cr or Fe (CrPt₃, FePt, FePt₃ and Fe₃Pt) lay about as far below.", "r²SCAN can give a metal moments that are too large, or that the real one lacks, and can choose the wrong order."], "caution": "Some of these results are doubtful; see the notes after them.", "values": {"formation_energy_eV_per_atom": -0.15, "energy_above_hull_meV_per_atom": 8, "cohesive_energy_eV_per_atom": 4.76, "band_gap_eV": 0.0, "states_at_fermi_level_per_eV_per_atom": 0.59, "unenhanced_sommerfeld_coefficient_mJ_per_K2_per_mol_of_atoms": 1.39, "density_g_per_cm3": 8.98, "volume_Å3_per_atom": 10.91, "magnetic_order": "ferromagnetic", "kind_of_order_is_decided_in_this_method": false, "net_moment_μB_per_formula_unit": 16.92, "dimensions_of_bonding": 3, "is_polar": false, "nearest_neighbours_Å": {"Ni–Ni": 2.47, "Fe–Ni": 2.48, "Ni–Ge": 2.49}, "neighbours": {"Fe1 and Fe2": "12 Ni at 2.48 to 2.49 Å [cuboctahedron]", "Ni1, Ni3 and Ni4": "8 Ni at 2.47 to 2.49 Å and 4 Fe at 2.48 to 2.49 Å [cuboctahedron]", "Ni2": "4 Ge at 2.49 Å and 8 Ni at 2.51 Å [cuboctahedron]", "Ni5": "8 Ni (2 at 2.47, 4 at 2.49 and 2 at 2.51 Å), 2 Fe at 2.48 Å and 2 Ge at 2.51 Å [cuboctahedron]", "Ge": "12 Ni (4 at 2.49 and 8 at 2.51 Å) [cuboctahedron]"}, "shortest_distances_of_other_pairs_Å": {"Fe–Fe": 3.5, "Ge–Ge": 3.52, "Fe–Ge": 3.54}, "lowest_mixture_of_other_formulas": [{"formula": "FeNi3", "space_group": "Pm-3m", "share_of_atoms": 0.75, "formation_energy_eV_per_atom": -0.13, "structure_is_from": "the Materials Project"}, {"formula": "Ni3Ge", "space_group": "Pm-3m", "share_of_atoms": 0.25, "formation_energy_eV_per_atom": -0.244, "structure_is_from": "the Materials Project"}], "energy_above_that_mixture_meV_per_atom": 8}, "structure": {"cell": {"a": 3.521, "c": 14.084}, "sites": [["Fe", "1a", 0, 0, 0], ["Fe", "2g", 0, 0, 0.2488], ["Ni", "1c", 0.5, 0.5, 0], ["Ni", "1d", 0.5, 0.5, 0.5], ["Ni", "2h", 0.5, 0.5, 0.2493], ["Ni", "4i", 0, 0.5, 0.1244], ["Ni", "4i", 0, 0.5, 0.3727], ["Ge", "1b", 0, 0, 0.5]], "relaxed_in": "r²SCAN", "before_relaxation": {"source": "a calculated one from the Alexandria database", "space_group": "P4/mmm", "cell": {"a": 3.559, "c": 14.136}, "sites": [["Fe", "1a", 0, 0, 0], ["Fe", "2g", 0, 0, 0.2488], ["Ni", "1c", 0.5, 0.5, 0], ["Ni", "1d", 0.5, 0.5, 0.5], ["Ni", "2h", 0.5, 0.5, 0.249], ["Ni", "4i", 0, 0.5, 0.1243], ["Ni", "4i", 0, 0.5, 0.3725], ["Ge", "1b", 0, 0, 0.5]]}}, "notes_on_the_results": {"notes": ["The relaxed crystal is itself among the listed phases, one from Alexandria.", "The magnetic order is undecided, since the lowest states are too close to rank with confidence."]}, "run_times": {"relaxation_and_ground_state": ["The learned potential PET-OMat, first guess at the structure, which DFT may not use (16 atoms): 9 s on 4 vCPUs (AMD EPYC).", "r²SCAN single point, 5 runs (16 atoms): from 36 s (256 k-points, light settings) to 3.0 min (256 k-points, spin-polarised, light settings) on 4 vCPUs, summing to 9.8 min.", "r²SCAN single point, 14 runs (spin-polarised): from 37 s (32 atoms, 128 k-points, light settings) to 6.1 min (64 atoms, 64 k-points, light settings) on 16 vCPUs, summing to 25 min.", "r²SCAN relaxation, 2 runs (spin-polarised): 3.7 min (16 atoms, 256 k-points, 5 steps) and 5.5 min (32 atoms, 128 k-points, 4 steps) on 16 vCPUs (AMD EPYC).", "r²SCAN single point with band energies (16 atoms, 512 k-points, bands at 141 k-points, spin-polarised): 2.4 min on 16 vCPUs (AMD EPYC).", "Together these used 10 vCPU-hours."]}}